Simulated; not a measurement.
{"material": "amorphous Sc₀.₈B₀.₂O₁.₅ on InGaAs₂", "family": "amorphous insulators on silicon, germanium and other cubic channels", "design": {"channel": "InGaAs2", "host": "Sc", "guest": "B", "share": 0.2, "nitrogen": 0}, "what": "one periodic stack of amorphous Sc₀.₈B₀.₂O₁.₅ and InGaAs₂(001), with two interfaces", "formula": "Ga24In24Sc48As40B12O102", "method": "A stack is periodic, with two abrupt interfaces on InGaAs₂(001), and has no native oxide, interlayer, hydrogen or fixed charge. Both of the channel's faces end in Ga and In. The insulator has just enough extra anions to take the electrons of the faces' cut bonds. The channel is an unstrained, ordered cell of eight atoms, and not a random alloy. The insulator was melted and quenched between the faces by the learned potential PET-MAD, with every mass set to 25 u, under restraints that keep the channel whole, its back bonds free of anions, the anions apart and the film unpolarised. Then r²SCAN relaxed it for up to about eight steps at one k-point, with the channel's inner planes held, and lined up the two sides by the potentials at their atoms. The insulator's edges are medians over 6 cells of the glass alone, which PET-MAD quenched and r²SCAN relaxed. They are from PBE0 with 1/ε∞ of exact exchange, in one snapshot of PET-MAD's zero-point and 300 K vibrations. The channel's edges are HSE06's at r²SCAN's lattice, with the valence edge raised as spin–orbit coupling raises r²SCAN's. The code is our DFT code, but for the channel's lattice and spin–orbit shift and the glass's ε∞, which are VASP's.", "check_against_measurements": {"summary": "This method failed its check, against internal photoemission from one group on 12 channels and photoemission from seven groups on silicon. Between channels, a change in the insulator's conduction edge over the channel's valence edge was 0.68 eV off (root mean square), where 0.5 was allowed and predicting no change gives 0.70. A change of insulator was 0.69 eV off for electrons, against 0.64, and 0.87 for holes, against 0.92. Without silica, both were about twice as far off as predicting no change. Against internal photoemission, the conduction edges of insulators other than silica lay 0.5 eV too low on silicon, on average, and 0.5 eV too high on germanium. Barriers for holes were 0.7 eV too high on average, and Al₂O₃'s and HfO₂'s on silicon 0.9 to 2.3 eV too high. Nine of the alloy channels weren't compared, SiGe among them. The channel's gap, which the barrier for electrons subtracts, is unchecked, as are the density, the permittivity and the bonds.", "properties": {}}, "caveats": ["The potential feels no long-range field, and it sets where the ions near the interface end up, and so the interface's dipole. Melting eight pairs again in r²SCAN moved their mean barriers by up to 0.7 eV, and the standard errors leave that out.", "A stack has a gap if r²SCAN gives it over 0.3 eV at its one k-point. The others are averaged in, and the mean is unsound if they are the majority.", "By our own rule, a cell is partly crystallised if its cations' strongest Bragg peak is over half a perfect crystal's. Glassy ones have 0.15 to 0.4 of it, and some lie between.", "The hybrid's gaps of these glasses can miss those of real films by about 2 eV either way. Silica's is 9.9 eV against a measured 8.9 (Afanas'ev and Stesmans, 2000)."], "this_stack": {"electron_barrier_ev": 2.806, "hole_barrier_ev": 3.102, "r2scan_gap_at_one_k_point_ev": 1.38}, "mean_of_all_stacks": {"electron_barrier_ev": 3.041, "hole_barrier_ev": 2.868, "percent_with_a_gap": 100.0}, "partly_crystallised": false, "strongest_bragg_peak_of_the_cations": 0.195, "mean_atom_of_the_channel_faces": {"bonds_to_insulator_anions": 2.125, "bonds_to_insulator_cations": 0.188, "bonds_along_the_face": 0.0, "share_with_under_four_bonds": 0.062}, "largest_force_left_ev_angstrom": 0.081, "quench_ps": 13.8, "structure_from_learned_potential": {"lattice_angstrom": [[11.782, 0.0, 0.0], [0.0, 11.782, 0.0], [0.0, 0.0, 33.33]], "sites_fractional": [["Ga", 0.9925, 0.9534, 0.4527], ["In", 0.2449, 0.2743, 0.4523], ["Ga", 0.9823, 0.4958, 0.4351], ["In", 0.272, 0.753, 0.4431], ["Ga", 0.4826, 0.0179, 0.4367], ["In", 0.7834, 0.269, 0.4338], ["Ga", 0.4874, 0.4622, 0.4454], ["In", 0.7576, 0.7656, 0.4551], ["As", 0.1172, 0.3769, 0.3972], ["As", 0.3685, 0.1456, 0.3975], ["As", 0.1188, 0.8673, 0.4005], ["As", 0.3978, 0.617, 0.4009], ["As", 0.615, 0.3688, 0.3966], ["As", 0.9023, 0.1132, 0.4011], ["As", 0.6144, 0.8775, 0.4039], ["As", 0.8722, 0.6385, 0.4002], ["Ga", 0.0019, 0.2465, 0.3545], ["In", 0.2466, 0.0006, 0.3552], ["Ga", 0.001, 0.7516, 0.3547], ["In", 0.2537, 0.5035, 0.3545], ["Ga", 0.4975, 0.2487, 0.3524], ["In", 0.7528, 0.0015, 0.3568], ["Ga", 0.5047, 0.7513, 0.3559], ["In", 0.7486, 0.5035, 0.3542], ["As", 0.1151, 0.125, 0.3093], ["As", 0.385, 0.375, 0.3093], ["As", 0.1151, 0.625, 0.3093], ["As", 0.385, 0.875, 0.3093], ["As", 0.6151, 0.125, 0.3093], ["As", 0.885, 0.375, 0.3093], ["As", 0.6151, 0.625, 0.3093], ["As", 0.885, 0.875, 0.3093], ["Ga", 0.0, 0.0, 0.2651], ["In", 0.25, 0.25, 0.2651], ["Ga", 0.0, 0.5, 0.2651], ["In", 0.25, 0.75, 0.2651], ["Ga", 0.5, 0.0, 0.2651], ["In", 0.75, 0.25, 0.2651], ["Ga", 0.5, 0.5, 0.2651], ["In", 0.75, 0.75, 0.2651], ["As", 0.1151, 0.375, 0.2209], ["As", 0.385, 0.125, 0.2209], ["As", 0.1151, 0.875, 0.2209], ["As", 0.385, 0.625, 0.2209], ["As", 0.6151, 0.375, 0.2209], ["As", 0.885, 0.125, 0.2209], ["As", 0.6151, 0.875, 0.2209], ["As", 0.885, 0.625, 0.2209], ["Ga", 0.0, 0.25, 0.1767], ["In", 0.25, 0.0, 0.1767], ["Ga", 0.0, 0.75, 0.1767], ["In", 0.25, 0.5, 0.1767], ["Ga", 0.5, 0.25, 0.1767], ["In", 0.75, 0.0, 0.1767], ["Ga", 0.5, 0.75, 0.1767], ["In", 0.75, 0.5, 0.1767], ["As", 0.1151, 0.125, 0.1326], ["As", 0.385, 0.375, 0.1326], ["As", 0.1151, 0.625, 0.1326], ["As", 0.385, 0.875, 0.1326], ["As", 0.6151, 0.125, 0.1326], ["As", 0.885, 0.375, 0.1326], ["As", 0.6151, 0.625, 0.1326], ["As", 0.885, 0.875, 0.1326], ["Ga", 0.9993, 0.0099, 0.0863], ["In", 0.2506, 0.2526, 0.0866], ["Ga", 0.9993, 0.5001, 0.0907], ["In", 0.25, 0.7518, 0.0875], ["Ga", 0.5015, 0.0018, 0.0888], ["In", 0.7519, 0.2517, 0.0852], ["Ga", 0.4986, 0.5035, 0.0858], ["In", 0.7411, 0.7588, 0.09], ["As", 0.1211, 0.3922, 0.0451], ["As", 0.3911, 0.1289, 0.0407], ["As", 0.1213, 0.8881, 0.0435], ["As", 0.388, 0.6345, 0.0386], ["As", 0.6301, 0.3956, 0.0382], ["As", 0.8983, 0.1457, 0.0365], ["As", 0.6342, 0.9026, 0.046], ["As", 0.8804, 0.6281, 0.0517], ["Ga", 0.0085, 0.2991, 0.992], ["In", 0.281, 0.9779, 0.996], ["Ga", 0.9843, 0.7637, 0.0098], ["In", 0.2075, 0.554, 0.9989], ["Ga", 0.5401, 0.2375, 0.0041], ["In", 0.7919, 0.0057, 0.9899], ["Ga", 0.5148, 0.7796, 0.0058], ["In", 0.7944, 0.5086, 0.9931], ["Sc", 0.1938, 0.5137, 0.5805], ["O", 0.7085, 0.4729, 0.7163], ["Sc", 0.7458, 0.8968, 0.8423], ["O", 0.0215, 0.4226, 0.5703], ["O", 0.912, 0.0563, 0.9306], ["O", 0.7894, 0.3507, 0.8096], ["B", 0.261, 0.2784, 0.5795], ["O", 0.0962, 0.972, 0.8694], ["Sc", 0.9007, 0.3217, 0.6033], ["O", 0.3849, 0.262, 0.5813], ["O", 0.6375, 0.1485, 0.652], ["Sc", 0.1943, 0.9767, 0.8033], ["Sc", 0.403, 0.7487, 0.747], ["O", 0.2163, 0.8185, 0.8433], ["O", 0.6732, 0.9745, 0.9453], ["O", 0.4023, 0.2273, 0.6599], ["O", 0.8507, 0.8824, 0.8989], ["Sc", 0.668, 0.8176, 0.7351], ["O", 0.6172, 0.0002, 0.8104], ["Sc", 0.4662, 0.5568, 0.6091], ["Sc", 0.0379, 0.8112, 0.8474], ["B", 0.7241, 0.1966, 0.6299], ["Sc", 0.8169, 0.1076, 0.6971], ["B", 0.7569, 0.6381, 0.5425], ["Sc", 0.8954, 0.2761, 0.7607], ["B", 0.1317, 0.2608, 0.6444], ["Sc", 0.0809, 0.0904, 0.9153], ["Sc", 0.6137, 0.3489, 0.8235], ["Sc", 0.1953, 0.6562, 0.6662], ["O", 0.549, 0.4909, 0.4966], ["O", 0.2383, 0.0903, 0.7568], ["O", 0.5412, 0.2418, 0.53], ["Sc", 0.8734, 0.6727, 0.7939], ["O", 0.4908, 0.4242, 0.6525], ["O", 0.5555, 0.2629, 0.779], ["Sc", 0.4939, 0.9191, 0.8408], ["O", 0.5638, 0.2407, 0.8654], ["O", 0.8689, 0.8843, 0.4715], ["O", 0.6064, 0.7507, 0.9605], ["Sc", 0.769, 0.7762, 0.9394], ["O", 0.2747, 0.6441, 0.7584], ["O", 0.6934, 0.6921, 0.5125], ["O", 0.8496, 0.3021, 0.5454], ["Sc", 0.3978, 0.2589, 0.7533], ["O", 0.4387, 0.0478, 0.5952], ["Sc", 0.3271, 0.3865, 0.6704], ["O", 0.1931, 0.1809, 0.8765], ["B", 0.4116, 0.8674, 0.4967], ["O", 0.8422, 0.7452, 0.739], ["B", 0.8195, 0.4835, 0.7116], ["O", 0.0309, 0.3146, 0.6492], ["O", 0.3954, 0.8258, 0.8905], ["O", 0.0919, 0.2697, 0.4921], ["O", 0.0737, 0.59, 0.6264], ["O", 0.5101, 0.492, 0.8257], ["O", 0.2429, 0.3677, 0.5521], ["O", 0.8772, 0.7943, 0.8313], ["O", 0.3021, 0.155, 0.4992], ["O", 0.0919, 0.6233, 0.5475], ["O", 0.2109, 0.1652, 0.5769], ["O", 0.8644, 0.8391, 0.9847], ["O", 0.7589, 0.7486, 0.6768], ["Sc", 0.529, 0.8841, 0.9286], ["Sc", 0.6653, 0.7339, 0.6243], ["Sc", 0.1555, 0.2819, 0.8256], ["O", 0.8749, 0.4709, 0.627], ["O", 0.0948, 0.2325, 0.9523], ["Sc", 0.5246, 0.2901, 0.6187], ["Sc", 0.2478, 0.4814, 0.7468], ["O", 0.0623, 0.8943, 0.7887], ["Sc", 0.0076, 0.5691, 0.9341], ["O", 0.9308, 0.4986, 0.8099], ["O", 0.458, 0.756, 0.8103], ["O", 0.4845, 0.0396, 0.8964], ["Sc", 0.4227, 0.1102, 0.5369], ["O", 0.1688, 0.5001, 0.6936], ["O", 0.3406, 0.2675, 0.8128], ["O", 0.5448, 0.0975, 0.4822], ["O", 0.4749, 0.1109, 0.7303], ["O", 0.2677, 0.568, 0.8612], ["Sc", 0.3543, 0.4364, 0.8415], ["O", 0.2045, 0.4384, 0.8023], ["Sc", 0.6198, 0.1077, 0.7638], ["Sc", 0.1449, 0.1327, 0.5196], ["O", 0.3694, 0.3871, 0.4714], ["B", 0.5944, 0.1949, 0.4965], ["O", 0.883, 0.3941, 0.46], ["O", 0.3054, 0.5402, 0.6307], ["O", 0.7403, 0.5486, 0.8111], ["O", 0.619, 0.843, 0.8755], ["O", 0.1674, 0.6932, 0.4862], ["O", 0.5346, 0.7121, 0.5798], ["O", 0.9275, 0.4158, 0.9682], ["Sc", 0.5577, 0.0027, 0.6757], ["Sc", 0.136, 0.7622, 0.7572], ["O", 0.0397, 0.5326, 0.4871], ["O", 0.4171, 0.8774, 0.9773], ["O", 0.1612, 0.1616, 0.6627], ["O", 0.5842, 0.8858, 0.6336], ["O", 0.9014, 0.4028, 0.7186], ["Sc", 0.1864, 0.3388, 0.9139], ["O", 0.0898, 0.3871, 0.8683], ["Sc", 0.3372, 0.7127, 0.8505], ["Sc", 0.0057, 0.4804, 0.6689], ["Sc", 0.4594, 0.8765, 0.5897], ["O", 0.5524, 0.4308, 0.5755], ["O", 0.6965, 0.9864, 0.7136], ["Sc", 0.9757, 0.3757, 0.5128], ["O", 0.6894, 0.2523, 0.4867], ["O", 0.7753, 0.055, 0.876], ["O", 0.8353, 0.6207, 0.9447], ["Sc", 0.6302, 0.123, 0.9071], ["O", 0.4178, 0.7518, 0.495], ["O", 0.0515, 0.6744, 0.8003], ["Sc", 0.6932, 0.3711, 0.5398], ["O", 0.3284, 0.7737, 0.6874], ["O", 0.0744, 0.0112, 0.4927], ["Sc", 0.3148, 0.119, 0.6289], ["O", 0.7583, 0.1874, 0.7448], ["O", 0.3755, 0.9194, 0.4619], ["O", 0.2112, 0.0036, 0.9402], ["O", 0.0729, 0.667, 0.9789], ["O", 0.5041, 0.8851, 0.7258], ["B", 0.8469, 0.9997, 0.9028], ["O", 0.2462, 0.307, 0.7242], ["O", 0.5556, 0.6566, 0.7425], ["O", 0.2167, 0.3216, 0.6228], ["O", 0.9607, 0.1535, 0.7188], ["O", 0.698, 0.2793, 0.6024], ["O", 0.3468, 0.3384, 0.8902], ["O", 0.3199, 0.8286, 0.6193], ["O", 0.6062, 0.2031, 0.9586], ["O", 0.8739, 0.5854, 0.6978], ["Sc", 0.5911, 0.6411, 0.8017], ["O", 0.1613, 0.4807, 0.9454], ["B", 0.1022, 0.6203, 0.5058], ["O", 0.8349, 0.1756, 0.639], ["Sc", 0.1265, 0.1841, 0.7271], ["B", 0.8296, 0.6958, 0.7026], ["O", 0.7932, 0.5262, 0.5394], ["O", 0.2846, 0.872, 0.7643], ["O", 0.0362, 0.6503, 0.8829], ["B", 0.8222, 0.4627, 0.8116], ["O", 0.0943, 0.733, 0.7023], ["O", 0.0512, 0.2406, 0.7824], ["Sc", 0.2654, 0.9403, 0.8867], ["Sc", 0.3913, 0.1833, 0.8649], ["B", 0.3345, 0.855, 0.6584], ["O", 0.7882, 0.6895, 0.5787], ["O", 0.5679, 0.6268, 0.6533], ["Sc", 0.5552, 0.5219, 0.7007], ["Sc", 0.3552, 0.99, 0.7301], ["O", 0.3433, 0.0183, 0.8382], ["O", 0.3547, 0.9719, 0.6688], ["O", 0.3754, 0.5547, 0.5524], ["Sc", 0.0946, 0.5428, 0.8392], ["O", 0.6894, 0.779, 0.793], ["Sc", 0.5125, 0.6416, 0.5243], ["Sc", 0.4158, 0.3967, 0.5326], ["O", 0.4357, 0.928, 0.5305], ["O", 0.4115, 0.4381, 0.7274], ["Sc", 0.9416, 0.5727, 0.5841]]}, "structure_after_r2scan": {"lattice_angstrom": [[11.782, 0.0, 0.0], [0.0, 11.782, 0.0], [0.0, 0.0, 33.33]], "sites_fractional": [["Ga", 0.9927, 0.94, 0.4523], ["In", 0.2389, 0.2638, 0.4519], ["Ga", 0.9772, 0.4857, 0.4354], ["In", 0.2641, 0.7364, 0.4444], ["Ga", 0.4806, 0.0071, 0.4334], ["In", 0.7799, 0.2596, 0.4295], ["Ga", 0.4856, 0.451, 0.4431], ["In", 0.7549, 0.759, 0.4535], ["As", 0.1139, 0.371, 0.3973], ["As", 0.3665, 0.1403, 0.3967], ["As", 0.1191, 0.8572, 0.4004], ["As", 0.396, 0.6103, 0.4007], ["As", 0.6129, 0.3631, 0.3938], ["As", 0.906, 0.1064, 0.4001], ["As", 0.6143, 0.8704, 0.402], ["As", 0.8733, 0.633, 0.4003], ["Ga", 0.9992, 0.2439, 0.3539], ["In", 0.2435, 0.996, 0.3553], ["Ga", 0.9987, 0.7479, 0.3543], ["In", 0.2503, 0.4991, 0.3547], ["Ga", 0.4933, 0.2441, 0.3513], ["In", 0.7522, 0.9996, 0.3566], ["Ga", 0.5011, 0.7473, 0.3554], ["In", 0.7475, 0.5021, 0.354], ["As", 0.1151, 0.125, 0.3093], ["As", 0.385, 0.375, 0.3093], ["As", 0.1151, 0.625, 0.3093], ["As", 0.385, 0.875, 0.3093], ["As", 0.6151, 0.125, 0.3093], ["As", 0.885, 0.375, 0.3093], ["As", 0.6151, 0.625, 0.3093], ["As", 0.885, 0.875, 0.3093], ["Ga", 0.0, 0.0, 0.2651], ["In", 0.25, 0.25, 0.2651], ["Ga", 0.0, 0.5, 0.2651], ["In", 0.25, 0.75, 0.2651], ["Ga", 0.5, 0.0, 0.2651], ["In", 0.75, 0.25, 0.2651], ["Ga", 0.5, 0.5, 0.2651], ["In", 0.75, 0.75, 0.2651], ["As", 0.1151, 0.375, 0.2209], ["As", 0.385, 0.125, 0.2209], ["As", 0.1151, 0.875, 0.2209], ["As", 0.385, 0.625, 0.2209], ["As", 0.6151, 0.375, 0.2209], ["As", 0.885, 0.125, 0.2209], ["As", 0.6151, 0.875, 0.2209], ["As", 0.885, 0.625, 0.2209], ["Ga", 0.0, 0.25, 0.1767], ["In", 0.25, 0.0, 0.1767], ["Ga", 0.0, 0.75, 0.1767], ["In", 0.25, 0.5, 0.1767], ["Ga", 0.5, 0.25, 0.1767], ["In", 0.75, 0.0, 0.1767], ["Ga", 0.5, 0.75, 0.1767], ["In", 0.75, 0.5, 0.1767], ["As", 0.1151, 0.125, 0.1326], ["As", 0.385, 0.375, 0.1326], ["As", 0.1151, 0.625, 0.1326], ["As", 0.385, 0.875, 0.1326], ["As", 0.6151, 0.125, 0.1326], ["As", 0.885, 0.375, 0.1326], ["As", 0.6151, 0.625, 0.1326], ["As", 0.885, 0.875, 0.1326], ["Ga", 0.9988, 0.007, 0.0866], ["In", 0.252, 0.2505, 0.0869], ["Ga", 0.0009, 0.4977, 0.0908], ["In", 0.2502, 0.7498, 0.0874], ["Ga", 0.5018, 0.001, 0.0887], ["In", 0.7512, 0.2502, 0.0857], ["Ga", 0.4971, 0.5017, 0.0863], ["In", 0.7433, 0.7564, 0.09], ["As", 0.1169, 0.3835, 0.045], ["As", 0.3888, 0.1241, 0.0403], ["As", 0.1165, 0.8818, 0.0433], ["As", 0.3812, 0.6248, 0.0385], ["As", 0.6255, 0.3888, 0.0381], ["As", 0.8916, 0.1361, 0.0371], ["As", 0.6304, 0.8963, 0.0458], ["As", 0.8785, 0.6204, 0.0516], ["Ga", 0.9988, 0.2848, 0.9941], ["In", 0.2769, 0.9714, 0.997], ["Ga", 0.9819, 0.7531, 0.0094], ["In", 0.1998, 0.5418, 0.9975], ["Ga", 0.5366, 0.2308, 0.0031], ["In", 0.7838, 0.9929, 0.9899], ["Ga", 0.5078, 0.77, 0.0079], ["In", 0.7899, 0.4957, 0.9947], ["Sc", 0.172, 0.4854, 0.5838], ["O", 0.6916, 0.4396, 0.7165], ["Sc", 0.7298, 0.8693, 0.843], ["O", 0.0064, 0.3984, 0.5694], ["O", 0.8905, 0.0357, 0.9311], ["O", 0.7782, 0.3163, 0.8058], ["B", 0.2537, 0.2638, 0.5766], ["O", 0.075, 0.9317, 0.8788], ["Sc", 0.8782, 0.2924, 0.6015], ["O", 0.3775, 0.2476, 0.5775], ["O", 0.6516, 0.0982, 0.6612], ["Sc", 0.1972, 0.944, 0.8], ["Sc", 0.3879, 0.7072, 0.747], ["O", 0.2058, 0.7945, 0.8424], ["O", 0.6607, 0.9627, 0.9453], ["O", 0.406, 0.2113, 0.6549], ["O", 0.8298, 0.8603, 0.8994], ["Sc", 0.6551, 0.7749, 0.7373], ["O", 0.6, 0.9643, 0.8098], ["Sc", 0.4515, 0.5492, 0.6072], ["Sc", 0.0268, 0.7875, 0.8478], ["B", 0.7229, 0.157, 0.6358], ["Sc", 0.8102, 0.0616, 0.6974], ["B", 0.7552, 0.6291, 0.5399], ["Sc", 0.8862, 0.2373, 0.7588], ["B", 0.1254, 0.2432, 0.6407], ["Sc", 0.0634, 0.0674, 0.9182], ["Sc", 0.5991, 0.3151, 0.8183], ["Sc", 0.1768, 0.6247, 0.6723], ["O", 0.5537, 0.4757, 0.4938], ["O", 0.2375, 0.0566, 0.751], ["O", 0.5358, 0.2304, 0.5261], ["Sc", 0.8535, 0.6422, 0.7976], ["O", 0.4833, 0.4118, 0.647], ["O", 0.5335, 0.2183, 0.7767], ["Sc", 0.4776, 0.8935, 0.8427], ["O", 0.5487, 0.2167, 0.8629], ["O", 0.8627, 0.8811, 0.4695], ["O", 0.597, 0.7366, 0.9625], ["Sc", 0.7596, 0.7581, 0.9425], ["O", 0.2429, 0.6193, 0.7441], ["O", 0.692, 0.6846, 0.5105], ["O", 0.8266, 0.2917, 0.5436], ["Sc", 0.371, 0.1871, 0.7573], ["O", 0.4349, 0.0315, 0.5887], ["Sc", 0.3259, 0.3671, 0.6682], ["O", 0.1558, 0.1556, 0.8765], ["B", 0.4161, 0.8519, 0.4928], ["O", 0.824, 0.7011, 0.7411], ["B", 0.8028, 0.4458, 0.7115], ["O", 0.0198, 0.2867, 0.6443], ["O", 0.3799, 0.8062, 0.8932], ["O", 0.0805, 0.2506, 0.4906], ["O", 0.0574, 0.5592, 0.628], ["O", 0.4916, 0.4526, 0.8217], ["O", 0.2345, 0.3538, 0.5492], ["O", 0.866, 0.7752, 0.8305], ["O", 0.2977, 0.1413, 0.4972], ["O", 0.0845, 0.6003, 0.5487], ["O", 0.2026, 0.1512, 0.5752], ["O", 0.8591, 0.8269, 0.985], ["O", 0.7522, 0.7137, 0.6771], ["Sc", 0.5174, 0.8676, 0.93], ["Sc", 0.6617, 0.7131, 0.6233], ["Sc", 0.137, 0.2564, 0.8264], ["O", 0.8559, 0.443, 0.6251], ["O", 0.0786, 0.213, 0.954], ["Sc", 0.5214, 0.2808, 0.6124], ["Sc", 0.2348, 0.4485, 0.7445], ["O", 0.0553, 0.8751, 0.7892], ["Sc", 0.9992, 0.5527, 0.9345], ["O", 0.9151, 0.4698, 0.8113], ["O", 0.4364, 0.7164, 0.8107], ["O", 0.4772, 0.0187, 0.8956], ["Sc", 0.4248, 0.0922, 0.5314], ["O", 0.1467, 0.4571, 0.6931], ["O", 0.3185, 0.2302, 0.8146], ["O", 0.5431, 0.0858, 0.4786], ["O", 0.4633, 0.0557, 0.728], ["O", 0.2562, 0.5407, 0.8602], ["Sc", 0.3379, 0.405, 0.8414], ["O", 0.1947, 0.4128, 0.8017], ["Sc", 0.6094, 0.0673, 0.7624], ["Sc", 0.1407, 0.1171, 0.5183], ["O", 0.3681, 0.3757, 0.4694], ["B", 0.5892, 0.1854, 0.4923], ["O", 0.8735, 0.3845, 0.4584], ["O", 0.2914, 0.5242, 0.63], ["O", 0.722, 0.5101, 0.813], ["O", 0.6002, 0.818, 0.8761], ["O", 0.1561, 0.6755, 0.4867], ["O", 0.5374, 0.6932, 0.577], ["O", 0.9213, 0.4026, 0.9696], ["Sc", 0.5552, 0.9639, 0.6775], ["Sc", 0.1108, 0.7364, 0.7552], ["O", 0.0326, 0.5131, 0.4878], ["O", 0.4098, 0.8667, 0.9791], ["O", 0.1633, 0.1489, 0.6606], ["O", 0.5877, 0.8656, 0.63], ["O", 0.8826, 0.3618, 0.7165], ["Sc", 0.1665, 0.3154, 0.9147], ["O", 0.0749, 0.3673, 0.868], ["Sc", 0.3237, 0.688, 0.8551], ["Sc", 0.9874, 0.4459, 0.6679], ["Sc", 0.4674, 0.861, 0.5856], ["O", 0.5544, 0.4139, 0.5719], ["O", 0.6868, 0.9408, 0.7181], ["Sc", 0.9632, 0.3572, 0.5117], ["O", 0.6796, 0.2464, 0.4807], ["O", 0.7607, 0.0322, 0.8744], ["O", 0.8278, 0.6042, 0.9455], ["Sc", 0.6215, 0.1052, 0.9072], ["O", 0.4106, 0.7358, 0.4926], ["O", 0.0342, 0.6486, 0.7992], ["Sc", 0.681, 0.3745, 0.5294], ["O", 0.291, 0.7729, 0.6835], ["O", 0.0778, 0.989, 0.4927], ["Sc", 0.3171, 0.1038, 0.6245], ["O", 0.7528, 0.1423, 0.7456], ["O", 0.3778, 0.905, 0.4586], ["O", 0.2079, 0.9944, 0.941], ["O", 0.0685, 0.6565, 0.9773], ["O", 0.4873, 0.8349, 0.7213], ["B", 0.8278, 0.9773, 0.9028], ["O", 0.2572, 0.2762, 0.7254], ["O", 0.5468, 0.6244, 0.7442], ["O", 0.2081, 0.3094, 0.6195], ["O", 0.9565, 0.1187, 0.7171], ["O", 0.6886, 0.2402, 0.6103], ["O", 0.3263, 0.3062, 0.8907], ["O", 0.3334, 0.7954, 0.6132], ["O", 0.5969, 0.1958, 0.9567], ["O", 0.8595, 0.5467, 0.6982], ["Sc", 0.5743, 0.6046, 0.8033], ["O", 0.1512, 0.4629, 0.9446], ["B", 0.0945, 0.6001, 0.5071], ["O", 0.8366, 0.1385, 0.64], ["Sc", 0.1204, 0.1584, 0.7239], ["B", 0.818, 0.6573, 0.7035], ["O", 0.7919, 0.518, 0.5351], ["O", 0.2749, 0.8353, 0.7631], ["O", 0.026, 0.6282, 0.8817], ["B", 0.8082, 0.4283, 0.8112], ["O", 0.0606, 0.704, 0.7012], ["O", 0.0488, 0.2172, 0.7781], ["Sc", 0.2446, 0.9157, 0.8887], ["Sc", 0.3823, 0.1564, 0.8666], ["B", 0.3255, 0.834, 0.6509], ["O", 0.7846, 0.6738, 0.5774], ["O", 0.5511, 0.6177, 0.6524], ["Sc", 0.5446, 0.5031, 0.6966], ["Sc", 0.3393, 0.937, 0.721], ["O", 0.3261, 0.9946, 0.8404], ["O", 0.3557, 0.9505, 0.6596], ["O", 0.3806, 0.5399, 0.5495], ["Sc", 0.0822, 0.5186, 0.8384], ["O", 0.6753, 0.741, 0.7961], ["Sc", 0.5102, 0.6269, 0.522], ["Sc", 0.408, 0.3811, 0.5303], ["O", 0.4513, 0.9111, 0.5255], ["O", 0.3895, 0.4557, 0.717], ["Sc", 0.9272, 0.5485, 0.5843]]}, "definitions": "The barrier for holes is the channel's valence edge less the insulator's, and that for electrons is the insulator's conduction edge less the channel's. By our own rule, the glass's valence edge passes over one filled level for every 20 anions, which in oxides usually puts it 0.2 to 0.7 eV under the highest, and with nitrogen can put it further. Its conduction edge passes over up to as many empty levels that are spread over fewer than ten atoms.", "run_times": ["r²SCAN and HSE06 on the channel's crystal in our DFT code (8 atoms): 279 s on 16 vCPUs (AMD EPYC).", "melt, quench and vibrations of the glass with PET-MAD, 6 runs (110 atoms): 2,205 to 3,128 s each on 4 vCPUs (AMD EPYC).", "r²SCAN relaxation of the glass in our DFT code, 6 runs (110 atoms): 104 to 653 s each on 16 vCPUs (AMD EPYC, Intel Xeon).", "levels of the glass in our DFT code, once with HSE06 and twice with dielectric-dependent PBE0, 6 runs (110 atoms): 317 to 787 s each on 16 vCPUs (AMD EPYC, Intel Xeon).", "melt and quench of the insulator on the channel with PET-MAD, 10 runs (250 atoms): 962 to 1,588 s each on 16 vCPUs (AMD EPYC).", "r²SCAN relaxation of the stack in our DFT code, 10 runs (250 atoms): 298 to 960 s each on 16 vCPUs (AMD EPYC, Intel Xeon)."]}